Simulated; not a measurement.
{"formula": "BaBi2", "space_group": "P2_1/m", "property": "surface energy and work function", "of": {"face": "(0 0 1)", "termination": "Bi, with Ba at 0.87 Å beneath it as cut"}, "method": {"name": "r²SCAN+rVV10 on a slab", "program": "our DFT code", "known_error": "In our r²SCAN tests, work functions were 0.2 eV too low on average and up to 0.7 (37 faces of 16 crystals), and five elements' mean surface energies within 21% of measurement; compounds' are untested."}, "notes": ["The surface stress is rough: in our test on one face of a metal, it went from 0.8 to 1.9 N/m with the mesh and the thickness.", "The cut breaks 16.5 Ba–Bi (3.95 to 3.97 Å), 8.2 Ba–Ba (4.47 Å) and 8.2 Bi–Bi (3.11 Å) bonds per nm², for the two new faces together.", "The slab is bare and stoichiometric. A learned potential (PET-OMat) chose its cut and starting positions, from which r²SCAN+rVV10 relaxed it. A reconstruction may have been missed, and no other thickness was tried.", "The values leave out spin–orbit coupling."], "caution": "Some of these results are doubtful; see the notes after them.", "values": {"surface_energy_J_per_m2": 0.66, "work_function_eV": 3.2, "tensile_surface_stress_averaged_over_directions_N_per_m": -0.7, "outer_atoms_move_out_from_slab_middle_A": {"Bi": -0.18}}, "structure": {"cell": {"a": 5.268, "b": 4.604, "c": 9.479, "beta": 102.7}, "sites": [["Ba", "2e", 0.0828, 0.25, 0.207], ["Bi", "2e", 0.4546, 0.25, 0.8871], ["Bi", "2e", 0.6814, 0.25, 0.4776]], "relaxed_in": "r²SCAN+rVV10", "starting_structure": "a calculated one, made by putting other elements into a structure from the Materials Project or the Crystallography Open Database and relaxing it with the learned potential PET-OMat", "slab": {"atoms": 12, "thickness_A": 18.5, "surface_cell": {"a": 4.6, "b": 5.27, "gamma": 90.0}}}, "ground_state": {"method": "r²SCAN+rVV10", "program": "our DFT code", "energy_above_hull_meV_per_atom": 0, "magnetic_order": "none"}, "repeats": [{"of": "a slab", "report": ["VASP repeated this slab, with its atoms where our DFT code left them. Its figures, with our DFT code's in brackets, are: surface energy 0.65 J/m² (0.66 J/m²); surface stress -0.7 N/m (-0.7 N/m); work function 3.20 eV (3.20 eV).", "Its runs were for 2 slabs together."]}], "notes_on_the_results": {"notes": ["Relaxing forms new Bi–Bi bonds of 2.98 Å in place of severed ones.", "It moves Ba atoms by up to 1.6 Å, so the values are of a face that has rearranged, and may no longer end as it was cut.", "Another cut of this face gives 0.78 J/m², as the mean of its two sides.", "Another cut of this face gives 0.69 J/m², as the mean of its two sides.", "The remaining notes are on the crystal's structure and ground state.", "Learned potentials relaxed some other structures of this formula and put them higher, and DFT didn't calculate them, so one may still be lower.", "Spin–orbit coupling takes the ground state's density of states at the Fermi level from 0.12 to 0.20 per eV per atom."]}, "run_times": {"this_property": ["The learned potential PET-OMat, first guess at the structure, which DFT may not use (6 atoms): 9 s on 4 vCPUs (AMD EPYC).", "The learned potential PET-OMat, screening and relaxations of candidate slabs, 3 runs (at most 112 atoms): from 42 s (1 face) to 2.4 min (14 faces) on 16 vCPUs (AMD EPYC), summing to 3.8 min.", "Our DFT code, r²SCAN+rVV10 relaxation in a fixed cell, 5 runs (cell with vacuum): from 24 s (18 atoms, 32 k-points, 5 steps) to 65 s (12 atoms, 56 k-points, 6 steps) on 16 vCPUs, summing to 3.9 min.", "Our DFT code, r²SCAN+rVV10 single point, 9 runs: from 16 s (12 atoms, 8×8×8 k-mesh) to 54 s (18 atoms, 72 k-points, cell with vacuum) on 16 vCPUs, summing to 4.5 min.", "Together these used 3.2 vCPU-hours.", "These runs were for 5 cuts of its faces together."]}}